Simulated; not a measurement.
{"formula": "Ta4Rh5", "space_group": "I4/mmm", "property": "surface energy and work function", "of": {"face": "(1 0 0)", "termination": "half a plane of Ta2Rh, with 2 Rh at 1.39 Å beneath it as cut"}, "method": {"name": "r²SCAN on a slab", "program": "dft", "known_error": "In our r²SCAN tests, work functions were 0.2 eV too low on average and up to 0.7 (37 faces of 16 crystals), and five elements' mean surface energies within 21% of measurement; compounds' are untested."}, "notes": ["The surface stress is rough: in our test on one face of a metal, it went from 0.8 to 1.9 N/m with the mesh and the thickness.", "The cut leaves half of one plane on each side, and a face that ends in a whole plane can have very different values.", "The slab is bare and stoichiometric. A learned potential (PET-OMat) chose its cut and starting positions, from which r²SCAN relaxed it. A reconstruction may have been missed, and no other thickness was tried.", "The values leave out spin–orbit coupling."], "values": {"surface_energy_J_per_m2": 2.79, "work_function_eV": 4.26, "tensile_surface_stress_averaged_over_directions_N_per_m": 3.2, "outer_atoms_move_out_from_slab_middle_A": {"Ta": -0.28, "Rh": -0.04}}, "structure": {"cell": {"a": 8.424, "c": 3.928}, "sites": [["Ta", "8i", 0.3132, 0, 0], ["Rh", "2a", 0, 0, 0], ["Rh", "8h", 0.3347, 0.3347, 0]], "relaxed_in": "r²SCAN", "starting_structure": "a calculated one from the Alexandria database", "slab": {"atoms": 54, "thickness_A": 12.6, "surface_cell": {"a": 7.86, "b": 8.42, "gamma": 90.0}}}, "ground_state": {"method": "r²SCAN", "program": "dft", "energy_above_hull_meV_per_atom": 24, "magnetic_order": "none"}, "notes_on_the_results": {"notes": ["The cut breaks 21.2 Ta–Rh (2.64 to 2.82 Å), 18.1 Rh–Rh (2.78 to 2.79 Å) and 15.1 Ta–Ta (2.97 to 3.15 Å) bonds per nm², for the two new faces together.", "Another cut of this face gives 2.67 J/m², as the mean of its two sides."]}, "run_times": {"this_property": ["The learned potential PET-OMat, first guess at the structure, which DFT may not use (9 atoms): 13 s on 4 vCPUs (AMD EPYC).", "The learned potential PET-OMat, screening and relaxations of candidate slabs, 3 runs (at most 112 atoms): from 36 s (1 face) to 3.3 min (12 faces) on 16 vCPUs (AMD EPYC), summing to 4.6 min.", "r²SCAN relaxation in a fixed cell, 5 runs (cell with vacuum): from 60 s (45 atoms, 25 k-points, 6 steps) to 2.6 min (54 atoms, 40 k-points, 6 steps) on 16 vCPUs (Intel Xeon), summing to 8.1 min.", "r²SCAN single point, 8 runs: from 38 s (9 atoms, 2,156 k-points) to 4.6 min (54 atoms, 70 k-points, cell with vacuum) on 16 vCPUs (Intel Xeon), summing to 17 min.", "r²SCAN single point, 2 runs (9 atoms): 97 s (1,421 k-points) and 3.3 min (1,568 k-points) on 4 vCPUs (Intel Xeon).", "Together these used 8.1 vCPU-hours.", "These runs were for 5 cuts of its faces together."]}}